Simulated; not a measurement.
{"formula": "RbF", "space_group": "Fm-3m", "property": "the optical frequencies, with the atoms that move in each", "method": {"name": "lattice dynamics at Γ, starting from the crystal as relaxed in HSE06+D3", "program": "our DFT code", "run_in": "HSE06+D3", "as_run": ["Our DFT code calculated the vibrations at Γ by perturbation theory in HSE06+D3, for the relaxed crystal."], "in_general": "The harmonic frequencies at the zone centre of the primitive cell are calculated in the ground state's own method and magnetic order, for a metal or an insulator. They leave out the longitudinal shift, anharmonicity and the rest of the zone, so they can't show that a crystal is stable. Against 15 or more crystals' measurements, r²SCAN's and HSE06's highest frequency was typically 2 or 3% off, more if soft. Our DFT code gives the force constants, or VASP the forces on displaced atoms, from which our own scripts take them. The scripts impose the crystal's symmetry and the acoustic sum rule, and find the modes."}, "notes": ["Our DFT code calculated the vibrations at Γ by perturbation theory in HSE06+D3, for the relaxed crystal."], "structure": {"cell": {"a": 5.575}, "sites": [["Rb", "4a", 0, 0, 0], ["F", "4b", 0.5, 0.5, 0.5]], "relaxed_in": "HSE06+D3", "starting_structure": "a measured one from the Crystallography Open Database"}, "values": {"lowest_optical_vibration_at_Γ_in_cm⁻¹": 165, "highest_vibration_at_Γ_without_the_longitudinal_shift_in_cm⁻¹": 165}, "notes_on_the_results": {"notes": ["Optical vibrations at Γ in cm⁻¹: 165 (×3). Its kinetic energy is 82% F and 18% Rb. In a polar crystal these are the transverse frequencies.", "Each element's frequency in cm⁻¹, if one of its atoms moved in every primitive cell, all in step, with the other atoms held, as a root mean square over sites and directions: Rb 70 and F 149. That leaves out the forces between an atom and its own copies, the nearest 3.9 Å away, so an atom that moved alone could be far faster. The root mean square of all the frequencies at Γ, with the three acoustic ones as zero, is 116 cm⁻¹."]}, "run_times": {"this_calculation": ["Our DFT code, HSE06+D3 DFPT Γ-point phonons with their ground state (2 atoms, 6×6×6 k-mesh): 47 s on 16 vCPUs (Intel Xeon)."]}}